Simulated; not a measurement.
{"formula": "La4RuIn", "space_group": "F-43m", "property": "Bader charges", "method": {"name": "r²SCAN, with Bader's analysis of the density", "program": "our DFT code", "known_error": "In our tests on over 100 crystals, our DFT code's and VASP's mean charges of an element differed by 0.01 e in the median, and by about 0.3 e at most, in perchlorates, where our DFT code's match a calculation with all the electrons."}, "notes": ["Sites are numbered by element in the order of the structure's list, and are given only where an element's atoms differ by 0.05 e or more.", "A Bader charge is not an oxidation state: in a salt it's usually smaller, and in an alloy it also counts how the atoms share the space.", "Our own script averages the atoms' charges, and gives any maximum of the density on a bond between two like atoms of a non-metal or metalloid to those atoms.", "Electrons between the atoms, as in an electride, count as an atom's unless the density has a maximum there."], "structure": {"cell": {"a": 14.231}, "sites": [["La", "16e", 0.0966, 0.0966, 0.0966], ["La", "24f", 0.3081, 0, 0], ["La", "24g", 0.5591, 0.25, 0.25], ["Ru", "16e", 0.8857, 0.8857, 0.8857], ["In", "16e", 0.3295, 0.3295, 0.3295]], "relaxed_in": "r²SCAN", "starting_structure": "a calculated one from the Alexandria database"}, "values": {"mean_charges_e": {"La": 0.8, "Ru": -1.94, "In": -1.2}, "charges_of_unlike_sites_e": {"La1": 1.01, "La2": 0.64, "La3": 0.82}, "mean_basin_volumes_Å3": {"La": 28.6, "Ru": 30.1, "In": 34.8}, "electrons_outside_the_atoms_per_formula_unit": 0.05}, "ground_state": {"method": "r²SCAN", "program": "our DFT code", "energy_above_hull_meV_per_atom": 9, "magnetic_order": "none"}, "notes_on_the_results": {"notes": ["The density has maxima away from the nuclei, whose 0.05 electrons per formula unit belong to no atom."]}, "run_times": {"this_property": ["Our DFT code, r²SCAN single point with Bader charges (24 atoms, 5×5×5 k-mesh): 98 s on 4 vCPUs (Intel Xeon)."]}}